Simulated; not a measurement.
{"formula": "FeBPO4(OH)2", "space_group": "P3_221", "property": "magnetic ground state among collinear orders", "method": {"name": "r²SCAN+U (U = 2.5 eV on Fe)", "program": "dft", "known_error": "On oxides and halides with a U in our tests, it told rightly whether a magnet has a net moment or is an antiferromagnet in 158 of 184, missed measured ordered moments by 0.3 μB on average, and gave an order to 10 of 11 that really have none. Its competing phases and elements may have used any of our builds. Put on one zero, their energies agreed within 0.13 meV per atom in nine of ten, but about one magnetic run in fifty ended in another state."}, "notes": ["The moments are spins alone, and a site's is that within a sphere whose radius is about 0.4 of its atom's shortest bond.", "A label such as Fe1 counts that element's sites, in the structure's order.", "In our tests on oxides, the gap in r²SCAN with a U missed measured ones by 0.5 eV on average, and was about as often too wide as too narrow."], "caution": "Some of these results are doubtful; see the notes after them.", "structure": {"cell": {"a": 7.498, "c": 12.875}, "sites": [["Fe", "3a", 0.1383, 0, "2/3"], ["Fe", "3b", 0.2373, 0, "1/6"], ["H", "6c", 0.1153, 0.6414, 0.6664], ["H", "6c", 0.2678, 0.5683, 0.9225], ["B", "6c", 0.2597, 0.5712, 0.4577], ["P", "6c", 0.0656, 0.3199, 0.0965], ["O", "6c", 0.0313, 0.2221, 0.6667], ["O", "6c", 0.077, 0.475, 0.5261], ["O", "6c", 0.0923, 0.8844, 0.5129], ["O", "6c", 0.1709, 0.7512, 0.7171], ["O", "6c", 0.2158, 0.5522, 0.852], ["O", "6c", 0.2504, 0.7342, 0.394]], "relaxed_in": "r²SCAN+U (U = 2.5 eV on Fe)", "starting_structure": "a calculated one from the Materials Project"}, "values": {"magnetic_order": "ferromagnetic", "kind_of_order_is_decided_in_this_method": false, "net_moment_μB_per_formula_unit": 4.0, "magnetisation_T": 0.45, "site_moments_μB": {"Fe1": 3.5, "Fe2": 3.51, "O1": 0.04, "O3": 0.04}, "list_of_orders": [{"order": "spins opposed in none of the Fe1–Fe2 pairs at 3.27 Å, 2/3 at 5.70 Å and none at 6.48 Å", "energy_meV_per_magnetic_atom": 0.0}, {"order": "parallel spins", "energy_meV_per_magnetic_atom": 0}, {"order": "spins opposed in 1/3 of the Fe1–Fe2 pairs at 3.27 Å, 1/3 at 5.70 Å and all at 6.48 Å", "energy_meV_per_magnetic_atom": 0.4}, {"order": "spins opposed in 1/3 of the Fe1–Fe2 pairs at 3.27 Å, 1/3 at 5.70 Å and 2/3 at 6.48 Å", "energy_meV_per_magnetic_atom": 0.5}, {"order": "spins opposed in all of the Fe1–Fe2 pairs at 3.27 Å, 1/3 at 5.70 Å and all at 6.48 Å", "energy_meV_per_magnetic_atom": 2.1}]}, "ground_state": {"method": "r²SCAN+U", "program": "dft", "energy_above_hull_meV_per_atom": 0}, "notes_on_the_results": {"notes": ["By their coarse meshes of k-points, the list's energies can be several meV off.", "The magnetic order is undecided, since the lowest states are too close to rank with confidence. One of them has opposed spins and no net moment, and the values are for another.", "This is the lowest state found from 16 collinear starts. The list's distances and energies, per Fe, are from rougher runs with fewer k-points, on the structure relaxed from parallel spins. With the full k-points, and relaxed only where that promised a gain, the best other state lies within 0.1 meV per Fe of it. In the rougher runs, an opposed order at +2.1 meV per Fe has a gap in r²SCAN+U that is 0.11 eV wider than parallel spins'. The list leaves out further states, from +0.7 up.", "The electrons with a U may settle in several states, and this is the lowest that a search found in this cell."]}}